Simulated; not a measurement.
{"formula": "LuPdGa", "space_group": "Pnma", "property": "plasma frequency and Fermi velocity", "method": {"name": "r²SCAN", "program": "The DFT code and BoltzTraP2 26.3.1", "known_error": "In our tests on 28 metals, its plasma frequencies missed the measured ones by 13% in the median and were mostly too high, most of all in the magnets Fe and FeSn, at 1.7 and 2.6 times the measured."}, "notes": ["BoltzTraP2 interpolated the bands from 1078 irreducible k-points. The sums over the Fermi surface are at 300 K, without spin–orbit coupling. The plasma frequency is Drude's, unscreened. All electrons are taken to have one mean free path λ, which isn't calculated. Correlations that make electrons heavier are left out."], "caution": "The crystal's structure or ground state is in some doubt; see the notes after the results.", "structure": {"cell": {"a": 6.732, "b": 4.399, "c": 7.542}, "sites": [["Lu", "4c", 0.0129, 0.25, 0.2026], ["Pd", "4c", 0.2799, 0.25, 0.906], ["Ga", "4c", 0.1825, 0.25, 0.5774]], "relaxed_in": "r²SCAN", "starting_structure": "a calculated one from the Materials Project"}, "values": {"plasma_frequency_eV": 4.39, "rms_fermi_velocity_1e5_m_per_s": 5.22, "resistivity_times_mean_free_path_1e-16_ohm_m2": 14.1, "lowest_plasma_frequency_eV": 3.45, "highest_plasma_frequency_eV": 4.95, "resistivity_times_mean_free_path_along_best_axis_1e-16_ohm_m2": 11.3, "resistivity_times_mean_free_path_along_worst_axis_1e-16_ohm_m2": 23.1}, "ground_state": {"method": "r²SCAN", "program": "dft", "energy_above_hull_meV_per_atom": 0, "magnetic_order": "none"}, "notes_on_the_results": {"notes": ["The plasma frequency is 4.95 eV along a, 4.63 along b and 3.45 along c, with a root mean square of 4.39. On their own k-mesh, these sums have 0.50 states per eV and atom at the Fermi level.", "The resistivity times λ is 11.3 × 10⁻¹⁶ Ω m² along a, 12.3 along b and 23.1 along c, with a harmonic mean of 14.1.", "The remaining notes are on the crystal's structure and ground state.", "Learned potentials relaxed some other structures of this formula and put them higher, and DFT didn't calculate them, so one may still be lower."]}, "run_times": {"this_property": ["r²SCAN single point with band energies, 8 runs (12 atoms, 210 k-points): from 13 s (bands at 69 k-points) to 29 s (bands at 539 k-points) on 16 vCPUs (AMD EPYC), summing to 2.9 min.", "BoltzTraP2, band interpolation and Boltzmann transport, 4 runs (12 atoms): from 4 s (8 bands, 69 irreducible k-points) to 10 s (9 bands, 1,078 irreducible k-points) on 4 vCPUs (AMD EPYC), summing to 26 s.", "Together these used 48 vCPU-minutes."]}}